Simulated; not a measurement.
{"formula": "C10H12CdN10O4S2", "space_group": "P2_1/c", "property": "relaxed structure and formation energy", "method": {"name": "r²SCAN+rVV10", "program": "dft", "known_error": "On molecular and organic crystals with hydrogen in our tests, none with a Hubbard U, it put 14 formation energies 0.1 eV per atom below their measured enthalpies, and made volumes 5% too small, on average. Its competing phases and elements may have used any of our builds. Put on one zero, their energies agreed within 0.13 meV per atom in nine of ten, but about one magnetic run in fifty ended in another state."}, "notes": ["The hull is built from a list of measured and predicted phases of these elements, in the same method. Most of those were relaxed by a learned potential and then loosely by DFT, which in a few left the potential's cell as it was.", "The formation energy leaves out zero-point energy, which matters with so much hydrogen.", "An organic compound can lie far above the hull and still keep, since its bonds change only over high barriers.", "The groups are judged by their atoms' distances, and leave out bonds to metals.", "A label such as C1 counts that element's sites, in the structure's order.", "The formation energy is relative to hcp Cd, graphite, O₂ molecules, N₂ molecules, H₂ molecules and orthorhombic S₈.", "Our list of phases has no other structure of this formula, so none was compared.", "The gap in r²SCAN+rVV10 is typically 20 to 30% too narrow, by our tests."], "structure": {"cell": {"a": 12.273, "b": 6.897, "c": 10.668, "beta": 105.83}, "sites": [["Cd", "2a", 0, 0, 0], ["C", "4e", 0.0732, 0.1469, 0.3149], ["C", "4e", 0.1962, 0.7184, 0.1978], ["C", "4e", 0.3449, 0.2097, 0.765], ["C", "4e", 0.3599, 0.5018, 0.3058], ["C", "4e", 0.41, 0.338, 0.8727], ["O", "4e", 0.4187, 0.5176, 0.8368], ["O", "4e", 0.451, 0.223, 0.4839], ["N", "4e", 0.026, 0.1052, 0.2071], ["N", "4e", 0.1662, 0.6868, 0.5863], ["N", "4e", 0.2472, 0.7222, 0.5251], ["N", "4e", 0.2931, 0.6269, 0.2039], ["N", "4e", 0.3239, 0.6658, 0.0951], ["H", "4e", 0.1523, 0.714, 0.2725], ["H", "4e", 0.2557, 0.2523, 0.7432], ["H", "4e", 0.3318, 0.5287, 0.3925], ["H", "4e", 0.3715, 0.2377, 0.6769], ["H", "4e", 0.4483, 0.5454, 0.3254], ["H", "4e", 0.4682, 0.5949, 0.9126], ["S", "4e", 0.1389, 0.2058, 0.4641]], "relaxed_in": "r²SCAN+rVV10", "before_relaxation": {"source": "a measured one from the Crystallography Open Database", "space_group": "P2_1/c", "cell": {"a": 12.74, "b": 6.955, "c": 10.755, "beta": 106.81}, "sites": [["Cd", "2a", 0, 0, 0], ["C", "4e", 0.0751, 0.1572, 0.312], ["C", "4e", 0.1924, 0.7113, 0.1959], ["C", "4e", 0.3445, 0.2069, 0.765], ["C", "4e", 0.3534, 0.5009, 0.3061], ["C", "4e", 0.4106, 0.3341, 0.8717], ["O", "4e", 0.4167, 0.5111, 0.8358], ["O", "4e", 0.4546, 0.2255, 0.4811], ["N", "4e", 0.0336, 0.1111, 0.2074], ["N", "4e", 0.1601, 0.6944, 0.5861], ["N", "4e", 0.2376, 0.7267, 0.5251], ["N", "4e", 0.2853, 0.6234, 0.2033], ["N", "4e", 0.3136, 0.6637, 0.0951], ["H", "4e", 0.1553, 0.7071, 0.2588], ["H", "4e", 0.2682, 0.2463, 0.7416], ["H", "4e", 0.3302, 0.5147, 0.384], ["H", "4e", 0.3702, 0.2213, 0.689], ["H", "4e", 0.4292, 0.5418, 0.3263], ["H", "4e", 0.458, 0.583, 0.907], ["S", "4e", 0.1356, 0.2236, 0.4613]]}}, "values": {"formation_energy_eV_per_atom": -0.198, "energy_above_hull_meV_per_atom": 262, "cohesive_energy_eV_per_atom": 4.61, "band_gap_eV": 4.02, "gap_is_direct": true, "least_direct_gap_eV": 4.02, "density_g_per_cm3": 1.96, "volume_Å3_per_atom": 11.14, "magnetic_order": "none", "covalent_groups_of_non_metals_per_formula_unit": {"CNS": 2, "C4H6N4O2": 2}, "dimensions_of_bonding": 2, "is_polar": false, "nearest_neighbours_Å": {"O–H": 1.02, "C–H": 1.08, "C–N": 1.17, "C–O": 1.23, "N–N": 1.29, "C–S": 1.63, "Cd–N": 2.26}, "neighbours": {"Cd": "4 N (2 at 2.26 and 2 at 2.38 Å) and 2 S at 2.74 Å [CdN₄S₂ octahedron, angles 85 to 95°]", "C1": "1 N at 1.17 Å and 1 S at 1.63 Å (N–C–S 180°)", "C2": "1 H at 1.08 Å and 2 N at 1.32 and 1.33 Å (N–C–N 108°)", "C3": "2 H at 1.09 and 1.10 Å (107° apart) and 2 C at 1.50 and 1.52 Å (C–C–C 111°)", "C4": "2 H at 1.09 Å (109° apart), 1 N at 1.45 Å and 1 C at 1.52 Å (N–C–C 111°)", "C5": "2 O at 1.23 and 1.31 Å (124° apart) and 1 C at 1.50 Å", "O1": "1 H at 1.02 Å and 1 C at 1.31 Å", "O2": "1 C at 1.23 Å", "N1": "1 C at 1.17 Å and 1 Cd at 2.26 Å (C–N–Cd 159°)", "N2": "1 C at 1.32 Å, 1 N at 1.35 Å (C–N–N 107°) and 1 Cd at 2.38 Å", "N3 and N5": "2 N at 1.29 to 1.35 Å (107 to 110° apart)", "N4": "2 C at 1.33 and 1.45 Å and 1 N at 1.34 Å", "H1, H2, H3, H4 and H5": "1 C at 1.08 to 1.10 Å", "H6": "1 O at 1.02 Å, facing 1 O at 1.54 Å (O–H···O 174°)", "S": "1 C at 1.63 Å and 1 Cd at 2.74 Å (C–S–Cd 99°)"}, "lowest_mixture_of_other_formulas": [{"formula": "NH4CH2O2N", "space_group": "Ibam", "share_of_atoms": 0.403, "formation_energy_eV_per_atom": -0.731, "structure_is_from": "the Materials Project"}, {"formula": "C", "share_of_atoms": 0.22}, {"formula": "N2", "space_group": "P4_2/mnm", "share_of_atoms": 0.161, "formation_energy_eV_per_atom": -0.047, "structure_is_from": "the Materials Project"}, {"formula": "(NH4)2SO4", "space_group": "Pna2_1", "share_of_atoms": 0.11, "formation_energy_eV_per_atom": -0.92, "structure_is_from": "the Materials Project"}, {"formula": "(NH4)2S5", "space_group": "P2_1/c", "share_of_atoms": 0.055, "formation_energy_eV_per_atom": -0.3, "structure_is_from": "the Materials Project"}, {"formula": "CdS", "space_group": "P6_3mc", "share_of_atoms": 0.051, "formation_energy_eV_per_atom": -0.786, "structure_is_from": "the Materials Project"}], "energy_above_that_mixture_meV_per_atom": 262}, "measured": ["Measured at an unlisted temperature: a = 12.740 Å, b = 6.955 Å, c = 10.755 Å and β = 106.81° (Wang et al., Acta Crystallographica E, 2012; COD 2234843). The relaxed volume is 4.8% smaller. In the measured cell, the relaxed fractional coordinates put every atom but H within 0.14 Å of its measured place, and every H within 0.25 Å. A measured place of H is often rough, above all where it was found with X-rays, which hardly see H and put it too near the atom that it is bonded to. One C atom's nearest N in the measured crystal lies at 1.14 Å, and in the relaxed one those two lie 1.17 Å apart. Either the calculation or the measurement may be at fault, since published coordinates are often much less sure than the cell."], "notes_on_the_results": {"notes": ["DFT reaches this structure both by itself and after a learned potential has taken the relaxation's first steps. No distortion of lower symmetry was looked for, except any that an order of spins or orbitals brings, so the crystal may be unstable against one.", "The strongest bonds, judged by their lengths, form layers, and the shortest contact between those is O–H at 1.54 Å. Between atoms other than H it is O–O at 2.56 Å.", "No moments survive from a start with parallel spins.", "The band gap is direct, at a point near k = (0.39, 0, −0.14). The valence bands are as high at the zone-boundary point k = (0.5, 0, 0), to within 0.01 eV. Here k is in the reciprocal axes of the conventional cell."]}, "run_times": {"relaxation_and_ground_state": ["The learned potential PET-MAD, first guess at the structure, which DFT may not use (78 atoms): 40 s on 4 vCPUs (AMD EPYC).", "r²SCAN+rVV10 single point, 2 runs (78 atoms, 12 k-points, spin-polarised): 18 to 21 s each on 16 vCPUs (AMD EPYC).", "r²SCAN+rVV10 relaxation, 3 runs (78 atoms): from 28 s (50 k-points, 2 steps) to 56 s (12 k-points, 16 steps) on 16 vCPUs (AMD EPYC), summing to 2.0 min.", "r²SCAN+rVV10 single point with band energies, 3 runs (78 atoms, 12 k-points): from 19 s (bands at 18 k-points) to 33 s (bands at 55 k-points) on 16 vCPUs (AMD EPYC), summing to 75 s.", "Together these used 66 vCPU-minutes."]}}